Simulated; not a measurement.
{"formula": "Cu3Mn(PO4)4", "space_group": "Pm", "property": "effective masses", "method": {"name": "HSE06 without spin–orbit coupling or phonons, as the bare bands' conductivity masses, averaged over each edge's carriers at 300 K", "program": "dft", "known_error": "We have no test on magnets, and in our tests on 15 crystals without moments and with gaps over 1 eV, HSE06's electron masses were typically 10% from the measured ones, while holes' are less sure."}, "notes": ["HSE06 can hold up moments and open a false gap in a compound that is really a metal, as many with one d electron or a mixed valence are.", "The remaining notes are on the crystal's structure and ground state.", "r²SCAN binds monovalent Cu in oxides too weakly against divalent Cu and the metal, by about 0.1 eV for each Cu atom in our test against measurement. So it makes Cu₂O unstable against CuO and Cu, though the real one is stable.", "r²SCAN+U can choose the wrong magnetic order, or give one to a crystal that really has none."], "caution": "Some of these results are doubtful; see the notes after them.", "values": {"electron_mass_mₑ": 0.75, "electron_mass_in_the_lightest_direction_mₑ": 0.3, "electron_mass_in_the_heaviest_direction_mₑ": 33, "electron_density_of_states_mass_mₑ": 1.3, "effective_density_of_conduction_states_at_300_K_per_cm3": 3.6e+19, "hole_mass_mₑ": 1.5, "hole_mass_in_the_lightest_direction_mₑ": 0.5, "hole_mass_in_the_heaviest_direction_mₑ": "over 50", "hole_density_of_states_mass_mₑ": 3.2, "effective_density_of_valence_states_at_300_K_per_cm3": 1.5e+20}, "structure": {"cell": {"a": 5.131, "b": 5.954, "c": 9.885, "beta": 92.04}, "sites": [["Cu", "1a", 0, 0, 0], ["Cu", "1a", 0.2349, 0, 0.4997], ["Cu", "1b", 0.5007, 0.5, 0.8754], ["Mn", "1b", 0.7924, 0.5, 0.3859], ["P", "1a", 0.4184, 0, 0.8026], ["P", "1a", 0.8098, 0, 0.2946], ["P", "1b", -0.0616, 0.5, 0.0759], ["P", "1b", 0.3229, 0.5, 0.5759], ["O", "1a", 0.1066, 0, 0.3264], ["O", "1a", 0.1259, 0, 0.8283], ["O", "1a", 0.4495, 0, 0.6482], ["O", "1a", 0.7798, 0, 0.1393], ["O", "1b", -0.0133, 0.5, 0.2295], ["O", "1b", 0.2788, 0.5, 0.7285], ["O", "1b", 0.613, 0.5, 0.551], ["O", "1b", 0.6417, 0.5, 0.0483], ["O", "2c", 0.0778, 0.3009, 0.0096], ["O", "2c", 0.1667, 0.3049, 0.5061], ["O", "2c", 0.5697, 0.1983, 0.8676], ["O", "2c", 0.6726, 0.2024, 0.3557]], "relaxed_in": "r²SCAN+U (U = 1.7 eV on Mn)", "starting_structure": "a calculated one from the Materials Project"}, "ground_state": {"method": "r²SCAN+U", "program": "dft", "energy_above_hull_meV_per_atom": 70, "magnetic_order": "ferromagnetic", "kind_of_order_is_decided_in_this_method": false}, "notes_on_the_results": {"notes": ["Electrons at 300 K, from the DFT code's levels in HSE06, without spin–orbit coupling, which isn't set up here for magnets. The sums are on a k-mesh of 1,408 points, which is filled where there are carriers. HSE06's levels were found at 152 distinct points, and give a gap of 1.03 eV. The electrons lie in one valley at Γ.", "Over all their valleys, the conductivity mass is 0.30 mₑ along b, 1.59 normal to the ab plane and 32.5 along a, with a harmonic mean of 0.75. The density-of-states mass is 1.28 mₑ, and so the complexity factor is 2.2, which is that mass over the conductivity mass's harmonic mean in all three directions, both unrounded, to the power 3/2. Among the calculated states within 0.1 eV of the edge, the next band of its spin lies at least 0.37 eV higher at the same wavevector.", "The electrons' edge is of the majority spin. The density-of-states mass is that of one band with both spins which would hold as many carriers. The masses are averaged over any magnetic domains, with the moments held in their order, which a real crystal may have lost at 300 K.", "Holes at 300 K, from the DFT code's levels in HSE06, without spin–orbit coupling, which isn't set up here for magnets. The sums are on a k-mesh of 864 points, which is filled where there are carriers. HSE06's levels were found at 155 distinct points, and give a gap of 1.03 eV. The holes lie in one valley at Γ.", "Over all their valleys, the conductivity mass is 0.50 mₑ along b, 27.4 along a and over 1000 normal to the ab plane, with a harmonic mean of 1.46. The density-of-states mass is 3.23 mₑ, and so the complexity factor is 3.3, which is that mass over the conductivity mass's harmonic mean in all three directions, both unrounded, to the power 3/2. Among the calculated states within 0.1 eV of the edge, the next band of its spin lies at least 0.34 eV lower at the same wavevector.", "A mass over 50 mₑ is only rough.", "The holes' edge is of the majority spin. The density-of-states mass is that of one band with both spins which would hold as many carriers. The masses are averaged over any magnetic domains, with the moments held in their order, which a real crystal may have lost at 300 K.", "The remaining notes are on the crystal's structure and ground state.", "The crystal's relaxation moved far from the starting structure.", "The magnetic order is undecided, since the lowest states are too close to rank with confidence.", "The crystal comes out as a metal with its U, which suits insulators: a U favours moments, and an order of charges or orbitals that would open a gap can be missed."]}, "run_times": {"this_property": ["HSE06 single point with band energies, 47 runs (24 atoms, 60 k-points, spin-polarised): from 8.6 min (bands at 3 k-points) to 30 min (bands at 8 k-points) on 16 vCPUs, summing to 13 h."]}}